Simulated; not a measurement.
{"formula": "MoNiP", "space_group": "Pnma", "property": "electric field gradients and quadrupole couplings", "method": {"name": "r²SCAN", "program": "our DFT code", "known_error": "In our tests on 74 crystals, 83 quadrupole couplings of various elements lay typically 10% from the measured ones, and within 25% four times in five, though small ones can be far off."}, "notes": ["The gradients are for atoms at rest. Vzz is the tensor's principal value of largest size. A coupling is the size of eQVzz/h, for the isotope's tabulated quadrupole moment Q (Stone, IAEA, INDC(NDS)-0833, 2021).", "The gradient at Ni is less sure than the known error says. In our repeats of gradients over 0.3 × 10²¹ V/m² that passed our other checks, our DFT code's and VASP's sizes differed by over a quarter at 17 of 48 sites of Ni and 12 of 44 of Ir, against 4% of all others."], "caution": "Some of these results are doubtful; see the notes after them.", "values": {"sites": {"Mo": {"Vzz_1e21_V_per_m2": -8.13, "asymmetry": 0.0, "Vzz_axis": "towards a neighbouring P", "isotope": "95Mo", "quadrupole_coupling_size_MHz": 4.32, "highest_NQR_line_MHz": 1.3}, "Ni": {"Vzz_1e21_V_per_m2": 2.05, "asymmetry": 0.57, "isotope": "61Ni", "quadrupole_coupling_size_MHz": 8.04, "highest_NQR_line_MHz": 4.23}, "P": {"Vzz_1e21_V_per_m2": 1.58, "asymmetry": 0.74}}}, "structure": {"cell": {"a": 5.755, "b": 3.623, "c": 6.989}, "sites": [["Mo", "4c", 0.0269, 0.25, 0.1725], ["Ni", "4c", 0.138, 0.25, 0.565], ["P", "4c", 0.2576, 0.25, 0.8813]], "relaxed_in": "r²SCAN", "starting_structure": "a calculated one from the Open Quantum Materials Database"}, "ground_state": {"method": "r²SCAN", "program": "our DFT code", "energy_above_hull_meV_per_atom": 33, "magnetic_order": "none"}, "notes_on_the_results": {"notes": ["Among the atoms of Mo, Vzz lies along 2 different directions.", "By Löwdin's projections, Mo's d orbitals hold 5.56 electrons, and dxy + dx²−y² − (dxz + dyz)/2 − dz² is −0.24, with z along the axis of Vzz. These counts move charge from anions to cations, so they compare only between sites with like neighbours, and to about 0.03 electron. A positive imbalance makes Vzz more positive, but uneven p orbitals, which aren't counted, often outweigh it.", "At Ni and P, a coarser mesh of k-points may change the gradient by up to a quarter, or by 0.04 × 10²¹ V/m² where it is small.", "The remaining notes are on the crystal's structure and ground state.", "The crystal lies 33 meV per atom above another structure of this formula, a measured one (COD 9013392) in space group P-62m."]}, "run_times": {"this_property": ["Our DFT code, r²SCAN single point with electric field gradients (12 atoms, 1,248 k-points): 9 s on 16 vCPUs (AMD EPYC).", "Our DFT code, r²SCAN single point with electric field gradients (12 atoms, 600 k-points): 27 s on 4 vCPUs (AMD EPYC).", "Our DFT code, r²SCAN single point (12 atoms, 600 k-points): 68 s on 4 vCPUs (Intel Xeon).", "Together these used 8.7 vCPU-minutes."]}}